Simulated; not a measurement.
{"formula": "Fe2Ni7Zn2", "space_group": "P-1", "property": "magnetocrystalline anisotropy and orbital moments", "method": {"name": "r²SCAN with spin–orbit coupling, in the projected form, by second variation, summed by tetrahedra", "program": "dft", "known_error": "On 20 ferromagnetic metals in our tests, given their measured structures and orders, it had the measured easy direction for 16 and the anisotropy constant within a factor of two for 10, but another order can reverse its sign. r²SCAN has no unique form for spins that can tilt. On 60 random magnets with small cells, in the DFT code but with smearing, older PAW data and coarser k-meshes, the spin–orbit part in its multicollinear form, which we trust less, differed from the projected form's by a median of 21%, and had the other sign for 6. In the projected form, second variation came within 10% of self-consistent runs for 56 of the 58 of those that had both."}, "notes": ["The anisotropy field is 2K/M, the magnetic hardness is √(K/μ₀M²), and the bound on the energy product is for a coercivity as large as that field.", "The anisotropy is for 0 K, and includes the dipolar energy. We haven't tested the orbital moments against measurements.", "An element's sites are numbered as they come in the structure.", "The remaining notes are on the crystal's structure and ground state.", "r²SCAN puts the magnetic metals Cr, Fe and Co too low in energy beside many of their compounds, so one that has been made can seem unstable, most of all where that element is among its competing phases.", "r²SCAN can give a metal moments that are too large, or that the real one lacks, and can choose the wrong order."], "values": {"anisotropy_constant_MJ_per_m3": 0.24, "anisotropy_energy_meV_per_magnetic_atom": 0.021, "easy_axis": "[1 0.09 −0.94]", "hard_axis": "[−0.63 1 −0.26]", "direction_is_clear_of_the_k_point_error": true, "anisotropy_field_T": 0.67, "magnetic_hardness_parameter": 0.61, "bound_on_the_energy_product_kJ_per_m3": 165, "spin_magnetisation_T": 0.91, "orbital_moments_μB": {"spins along [1 0.09 −0.94]": {"Fe": 0.053, "Ni1": 0.045, "Ni2": 0.044, "Ni3": 0.04, "Ni4": 0.037}, "spins along [1 0.78 0.77]": {"Fe": 0.052, "Ni1": 0.044, "Ni2": 0.038, "Ni3": 0.041, "Ni4": 0.039}}}, "structure": {"cell": {"a": 4.386, "b": 5.594, "c": 5.577, "alpha": 107.29, "beta": 97.08, "gamma": 105.33}, "sites": [["Fe", "2i", 0.3621, 0.4499, 0.285], ["Ni", "1a", 0, 0, 0], ["Ni", "2i", 0.1812, 0.7338, 0.6442], ["Ni", "2i", 0.2821, 0.0898, 0.4571], ["Ni", "2i", 0.4579, 0.8208, 0.0907], ["Zn", "2i", 0.091, 0.3548, 0.8109]], "relaxed_in": "r²SCAN", "starting_structure": "a calculated one from the Alexandria database"}, "ground_state": {"method": "r²SCAN", "program": "dft", "energy_above_hull_meV_per_atom": 100, "magnetic_order": "ferromagnetic"}, "notes_on_the_results": {"notes": ["Spin–orbit coupling is added to the collinear state by second variation. In r²SCAN the spin moments within atomic spheres are Fe 2.94, Ni1 0.66, Ni2 0.63, Ni3 0.63, Ni4 0.60, Zn −0.04 μB. The magnetic atoms are taken to be those of Fe, Ni1, Ni2, Ni3 and Ni4.", "The easiest direction is [1 0.09 −0.94]. Spins along [1 0.78 0.77] cost 0.0208 meV per magnetic atom more, and along [−0.63 1 −0.26], the hardest, 0.0462. The barrier between the first two is K = 0.244 MJ/m³, to within about 0.016 from the k-points and how they are summed.", "In meV per magnetic atom, the energy along [1 0.78 0.77] less that along [1 0.09 −0.94] is made of +0.0216 from spin–orbit coupling in second variation with smearing, +0.0019 from removing the smearing and −0.0027 from the dipolar fields between the atoms (without a sample's shape). Half the change in each element's spin–orbit energy is Fe +0.0180, Ni +0.0020, Zn +0.0007. That splits what two elements cause together equally between them, and would add up to the first part if second order were exact.", "Orbital moments are means over a site's atoms, projected on orthogonalised (Löwdin) atomic orbitals, in second variation, and positive where parallel to the atom's spin.", "The dipolar part is summed over the spin density of the run without spin–orbit coupling. It leaves out each atom's field on itself, taking an atom to be all the points that lie nearest to it. With touching spheres as the atoms, it would be −0.0026 meV per magnetic atom, in place of −0.0027.", "In its projected form, r²SCAN sees the spin density only along the direction that is being tested, so a tilt of the spins away from that direction has no exchange field.", "The finest k-mesh has 3,024 points. The directions' energies are summed on it by tetrahedra, which have no smearing but converge more slowly with the k-mesh. The density, the spin and orbital moments and the elements' shares have a Gaussian smearing of 0.1 eV. The PAW data and the cutoff, of 561 eV, are the defaults of the DFT code."]}, "run_times": {"this_property": ["r²SCAN single point (11 atoms, 378 k-points, spin-polarised): 33 s on 16 vCPUs (Intel Xeon).", "NumPy and SciPy, dipolar sum over the spin density: 3 s on 16 vCPUs (Intel Xeon).", "r²SCAN single point with force-theorem magnetic anisotropy, continued from the converged state (11 atoms, 378 k-points, 3,024-point k-mesh for the non-self-consistent bands, spin-polarised): 15 min on 16 vCPUs (Intel Xeon).", "Together these used 4.2 vCPU-hours."]}}